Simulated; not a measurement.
{"formula": "LaMn5Si3", "space_group": "Cmcm", "property": "altermagnetism and spin splitting", "method": {"name": "r²SCAN", "program": "dft", "known_error": "Its classing of a given order agreed with a second analysis for all 137 antiferromagnets in our tests, so it is as sure as the calculated order and structure."}, "notes": ["The remaining notes are on the crystal's structure and ground state.", "r²SCAN can give a metal moments that are too large, or that the real one lacks, and can choose the wrong order.", "r²SCAN's large moments on Mn made several metals' volumes over 5% too large in our tests."], "caution": "The crystal's structure or ground state is in some doubt; see the notes after the results.", "values": {"is_altermagnet": false, "largest_spin_moment_within_a_sphere_μB": 3.31, "best_other_order_less_best_altermagnet_meV_per_magnetic_atom": -6.6}, "structure": {"cell": {"a": 3.933, "b": 12.745, "c": 11.958}, "sites": [["La", "4c", 0, 0.1658, 0.25], ["Mn", "4a", 0, 0, 0], ["Mn", "8f", 0, 0.194, 0.5547], ["Mn", "8f", 0, 0.4432, 0.1459], ["Si", "4c", 0, 0.8712, 0.25], ["Si", "8f", 0, 0.3827, 0.5514]], "relaxed_in": "r²SCAN", "starting_structure": "a calculated one from the Alexandria database"}, "ground_state": {"method": "r²SCAN", "program": "dft", "energy_above_hull_meV_per_atom": 65, "magnetic_order": "antiferromagnetic"}, "notes_on_the_results": {"notes": ["In the calculated order, spins are opposed in all of the Mn3–Mn3 pairs at 2.49 Å and in none of the Mn1–Mn2 pairs at 2.56 Å. An element's sites are numbered as they come in the structure. The real crystal's pattern can be another.", "It isn't an altermagnet, since a translation takes one spin's atoms to the other's, which makes the two spins' bands the same at every k-point. Of the orders that were searched, the best altermagnet lies 6.6 meV per Mn higher.", "The remaining notes are on the crystal's structure and ground state.", "Against the structure on which the magnetic orders were first compared, the lowest one's relaxation strains the crystal by up to 2.2% and shifts atoms by up to 0.13 Å."]}}